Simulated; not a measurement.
{"formula": "Ca2RuH6", "space_group": "Fm-3m", "property": "effective masses", "method": {"name": "r²SCAN without spin–orbit coupling or phonons, as the bare bands' conductivity masses, averaged over each edge's carriers at 300 K", "program": "Our DFT code and BoltzTraP2 26.3.1"}, "notes": ["The distance to the next band is the least at one k-point, among the states within 0.1 eV of the edge.", "The remaining notes are on the crystal's structure and ground state.", "The gap in r²SCAN is typically 20 to 30% too narrow, by our tests."], "caution": "Some of these results are doubtful; see the notes after them.", "values": {"electron_mass_mₑ": 0.72, "electron_density_of_states_mass_mₑ": 1.5, "effective_density_of_conduction_states_at_300_K_per_cm3": 4.4e+19, "conduction_bottom_at": "X", "distance_to_the_next_conduction_band_eV": 1.28, "hole_mass_mₑ": 12, "hole_density_of_states_mass_mₑ": 37, "effective_density_of_valence_states_at_300_K_per_cm3": 5.6e+21, "valence_top_at": "W", "distance_to_the_next_valence_band_eV": 0.0}, "structure": {"cell": {"a": 7.186}, "sites": [["Ca", "8c", 0.25, 0.25, 0.25], ["Ru", "4a", 0, 0, 0], ["H", "24e", 0.237, 0, 0]], "relaxed_in": "r²SCAN", "starting_structure": "a calculated one from the Materials Project"}, "ground_state": {"method": "r²SCAN", "program": "our DFT code", "energy_above_hull_meV_per_atom": 0, "magnetic_order": "none"}, "repeats": [{"of": "a calculation of effective masses", "report": ["Carrier masses, on the structure that our DFT code relaxed, by BoltzTraP2 on VASP's bands in r²SCAN without spin–orbit coupling, whose gap is 2.83 eV. They are averaged over the carriers in all of a band edge's valleys at 300 K, with one relaxation time.", "Electrons, whose edge lies at X: 0.72 mₑ in all directions. Their density-of-states mass, with all bands and valleys, is 1.47 mₑ. At the edge's own wavevector, the next band lies 1.36 eV higher. Among the states within 0.1 eV of the edge, that vertical distance falls to about 1.29 eV.", "Holes, whose edge lies at W: 12.0 mₑ in all directions. Their band comes within 0.02 eV of that edge at X, where the gap counts as direct. Their density-of-states mass, with all bands and valleys, is 36.7 mₑ. At the edge's own wavevector, the next band lies 0.16 eV lower. Among the states within 0.1 eV of the edge, that vertical distance falls to zero.", "Each run chooses its own uniform k-mesh, which here has 512 points, so part of any difference from another run may be the mesh's."], "run_times": {"this_calculation": ["BoltzTraP2, band interpolation and Boltzmann transport (9 atoms, 4 bands, 334 irreducible k-points): 26 s on 4 vCPUs (AMD EPYC)."]}}], "notes_on_the_results": {"notes": ["The valence band comes within 0.02 eV of its top at X too."], "on_the_method": {"known_error": "We have no test on bands as narrow as its holes', whose masses depend strongly on the functional, and whose real carriers often hop as small polarons."}}, "run_times": {"this_property": ["Our DFT code, r²SCAN single point with band energies, 4 runs (9 atoms, 5×5×5 k-mesh): from 5 s (bands at 29 k-points) to 8 s (bands at 146 k-points) on 4 vCPUs (AMD EPYC), summing to 26 s.", "Our DFT code, r²SCAN single point with band energies, 2 runs (9 atoms, 5×5×5 k-mesh, bands at 320 k-points): 5 to 6 s each on 16 vCPUs (AMD EPYC).", "BoltzTraP2, band interpolation and Boltzmann transport (9 atoms, 4 bands, 334 irreducible k-points): 15 s on 4 vCPUs (Intel Xeon).", "Together these used 5.7 vCPU-minutes."]}}